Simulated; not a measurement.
{"formula": "NiO", "space_group": "Fm-3m", "property": "the optical frequencies, with the atoms that move in each", "method": {"name": "lattice dynamics at Γ, starting from the crystal as relaxed in r²SCAN+D4", "program": "our DFT code", "run_in": "r²SCAN+D4", "as_run": ["Our DFT code calculated the vibrations at Γ from displacements in r²SCAN+D4, for the relaxed crystal, in its magnetic order and averaged over that order's domains."], "in_general": "The harmonic frequencies at the zone centre of the primitive cell are calculated in the ground state's own method and magnetic order, for a metal or an insulator. They leave out the longitudinal shift, anharmonicity and the rest of the zone, so they can't show that a crystal is stable. Against 15 or more crystals' measurements, r²SCAN's and HSE06's highest frequency was typically 2 or 3% off, more if soft. Our DFT code gives the force constants, or VASP the forces on displaced atoms, from which our own scripts take them. The scripts impose the crystal's symmetry and the acoustic sum rule, and find the modes."}, "notes": ["Our DFT code calculated the vibrations at Γ from displacements in r²SCAN+D4, for the relaxed crystal, in its magnetic order and averaged over that order's domains."], "values": {"lowest_optical_vibration_at_Γ_in_cm⁻¹": 390, "highest_vibration_at_Γ_without_the_longitudinal_shift_in_cm⁻¹": 390}, "structure": {"cell": {"a": 4.153}, "sites": [["Ni", "4a", 0, 0, 0], ["O", "4b", 0.5, 0.5, 0.5]], "relaxed_in": "r²SCAN+D4", "starting_structure": "a measured one from the Crystallography Open Database"}, "notes_on_the_results": {"notes": ["Optical vibrations at Γ in cm⁻¹: 390 (×3). Its kinetic energy is 79% O and 21% Ni. In a polar crystal these are the transverse frequencies.", "Each element's frequency in cm⁻¹, if one of its atoms moved in every primitive cell, all in step, with the other atoms held, as a root mean square over sites and directions: Ni 181 and O 346. That leaves out the forces between an atom and its own copies, the nearest 2.9 Å away, so an atom that moved alone could be far faster. The root mean square of all the frequencies at Γ, with the three acoustic ones as zero, is 276 cm⁻¹."]}, "run_times": {"this_calculation": ["Our DFT code, r²SCAN+D4 finite-difference Γ-point phonons with their ground state (4 atoms, 500 k-points, spin-polarised): 25 s on 16 vCPUs (Intel Xeon)."]}}